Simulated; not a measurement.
{"material": "amorphous Ta₀.₆Ga₀.₄O₂.₁ on GaN", "family": "amorphous insulators on GaN and silicon carbide", "design": {"channel": "GaN", "host": "Ta", "guest": "Ga", "share": 0.4, "nitrogen": 0}, "what": "one periodic stack of amorphous Ta₀.₆Ga₀.₄O₂.₁ and GaN(0001), with two interfaces", "formula": "Ga134Ta22H18N120O85", "method": "Quenched from the melt with the learned potential PET-MAD, and partly relaxed in r²SCAN with the channel's inner planes held. The barriers use this stack's line-up, HSE06 edges for the channel, and dielectric-dependent PBE0 edges for the vibrating glass. The channel is two mirrored halves, whose backs are capped with hydrogen and face each other across a gap.", "check_against_measurements": {"summary": "Barriers for holes were compared with 18 photoemission values from three groups, mostly of simple oxides on GaN. A change of insulator within one group's values was 0.63 eV off, against 1.03 eV for predicting no change, but among the metal oxides alone it was hardly better than predicting no change. Barriers for electrons failed the same check (1.6 eV off, no better than no change), and oxynitrides, the interface's own dipole and the other properties are unchecked.", "properties": {"barrier for holes": {"bar": "missed, with an error in a change of 0.63 eV, where 0.5 was allowed and predicting no change gives 1.03", "least_change_taken_as_resolved": "0.65 eV"}}, "failed": {"barrier for electrons": "an error in a change of 1.63 eV, against a bar of 0.50 and 1.60 for predicting no change"}}, "known_limit": "Against 12 measured cases on GaN and SiC, ten of this method's conduction edges were within about 0.8 eV, as often high as low. MgO's was about 3 eV too low, and that of an oxide of Al and Ti 1.5 eV too high. So a change in the barrier for electrons between insulators was no better than predicting none.", "caveats": ["By our own rule, a cell is partly crystallised if its cations' strongest Bragg peak is over half a perfect crystal's. Glassy ones have 0.15 to 0.4 of it, and some lie between.", "The hybrid's gaps of these glasses can miss those of real films by about 2 eV either way. Silica's is 9.9 eV against a measured 8.9 (Afanas'ev and Stesmans, 2000), and MgO's barriers on GaN are 2.3 eV for holes and 0.1 for electrons, against a measured 1.2 and 2.8 (Supardan and colleagues, 2019)."], "against_photoemission": "This very pair wasn't compared. In the check's Ta₂O₅ on GaN, the insulator's conduction edge over the channel's valence edge is 0.78 eV above one group's measured value, and the barrier for holes is 0.44 eV above one group's measured value. This design may miss by another amount.", "quench_ps": 13.8, "partly_crystallised": false, "strongest_bragg_peak_of_the_cations": 0.197, "barriers_ev": {"electrons": 1.539, "holes": 1.363}, "r2scan_gap_at_one_k_point_ev": 2.352, "largest_force_left_ev_angstrom": 0.096, "structure_from_learned_potential": {"lattice_angstrom": [[9.567, 5.524, 0.0], [-9.567, 5.524, 0.0], [0.0, 0.0, 47.133]], "sites_fractional": [["Ga", 0.9986, 0.4988, 0.5948], ["Ga", 0.1722, 0.8321, 0.598], ["Ga", 0.004, 0.0055, 0.5938], ["Ga", 0.1695, 0.3377, 0.5958], ["Ga", 0.3401, 0.6694, 0.5901], ["Ga", 0.3418, 0.1698, 0.5987], ["Ga", 0.497, 0.5031, 0.5959], ["Ga", 0.675, 0.8393, 0.5923], ["Ga", 0.5045, 0.0054, 0.5932], ["Ga", 0.6693, 0.3417, 0.5951], ["Ga", 0.8356, 0.6702, 0.5961], ["Ga", 0.8351, 0.1698, 0.5966], ["N", 0.1673, 0.6664, 0.5821], ["N", 0.3332, 0.0013, 0.583], ["N", 0.1764, 0.172, 0.5834], ["N", 0.3338, 0.4986, 0.5796], ["N", 0.5074, 0.8415, 0.5796], ["N", 0.5004, 0.3362, 0.5824], ["N", 0.6677, 0.6672, 0.5821], ["N", 0.8387, 0.0081, 0.5801], ["N", 0.6712, 0.1744, 0.582], ["N", 0.8354, 0.5059, 0.5812], ["N", 0.0064, 0.8362, 0.5834], ["N", 0.0009, 0.3329, 0.5819], ["Ga", 0.1657, 0.6667, 0.5402], ["Ga", 0.3324, 0.0004, 0.5409], ["Ga", 0.1693, 0.1683, 0.5411], ["Ga", 0.3334, 0.4986, 0.5392], ["Ga", 0.5016, 0.835, 0.5389], ["Ga", 0.4995, 0.3332, 0.5408], ["Ga", 0.6665, 0.6658, 0.5403], ["Ga", 0.8342, 0.002, 0.5395], ["Ga", 0.6682, 0.1682, 0.5404], ["Ga", 0.8332, 0.5007, 0.5401], ["Ga", 0.001, 0.8333, 0.541], ["Ga", 0.0, 0.3327, 0.5405], ["N", 0.0, 0.5, 0.5266], ["N", 0.1667, 0.8333, 0.5266], ["N", 0.0, 0.0, 0.5266], ["N", 0.1667, 0.3333, 0.5266], ["N", 0.3333, 0.6667, 0.5266], ["N", 0.3333, 0.1667, 0.5266], ["N", 0.5, 0.5, 0.5266], ["N", 0.6667, 0.8333, 0.5266], ["N", 0.5, 0.0, 0.5266], ["N", 0.6667, 0.3333, 0.5266], ["N", 0.8333, 0.6667, 0.5266], ["N", 0.8333, 0.1667, 0.5266], ["Ga", 0.0, 0.5, 0.4851], ["Ga", 0.1667, 0.8333, 0.4851], ["Ga", 0.0, 0.0, 0.4851], ["Ga", 0.1667, 0.3333, 0.4851], ["Ga", 0.3333, 0.6667, 0.4851], ["Ga", 0.3333, 0.1667, 0.4851], ["Ga", 0.5, 0.5, 0.4851], ["Ga", 0.6667, 0.8333, 0.4851], ["Ga", 0.5, 0.0, 0.4851], ["Ga", 0.6667, 0.3333, 0.4851], ["Ga", 0.8333, 0.6667, 0.4851], ["Ga", 0.8333, 0.1667, 0.4851], ["N", 0.1667, 0.6667, 0.4715], ["N", 0.3333, 1.0, 0.4715], ["N", 0.1667, 0.1667, 0.4715], ["N", 0.3333, 0.5, 0.4715], ["N", 0.5, 0.8333, 0.4715], ["N", 0.5, 0.3333, 0.4715], ["N", 0.6667, 0.6667, 0.4715], ["N", 0.8333, 1.0, 0.4715], ["N", 0.6667, 0.1667, 0.4715], ["N", 0.8333, 0.5, 0.4715], ["N", 0.0, 0.8333, 0.4715], ["N", 1.0, 0.3333, 0.4715], ["Ga", 0.1667, 0.6667, 0.43], ["Ga", 0.3333, 1.0, 0.43], ["Ga", 0.1667, 0.1667, 0.43], ["Ga", 0.3333, 0.5, 0.43], ["Ga", 0.5, 0.8333, 0.43], ["Ga", 0.5, 0.3333, 0.43], ["Ga", 0.6667, 0.6667, 0.43], ["Ga", 0.8333, 1.0, 0.43], ["Ga", 0.6667, 0.1667, 0.43], ["Ga", 0.8333, 0.5, 0.43], ["Ga", 0.0, 0.8333, 0.43], ["Ga", 1.0, 0.3333, 0.43], ["N", 0.0, 0.5, 0.4164], ["N", 0.1667, 0.8333, 0.4164], ["N", 0.0, 0.0, 0.4164], ["N", 0.1667, 0.3333, 0.4164], ["N", 0.3333, 0.6667, 0.4164], ["N", 0.3333, 0.1667, 0.4164], ["N", 0.5, 0.5, 0.4164], ["N", 0.6667, 0.8333, 0.4164], ["N", 0.5, 0.0, 0.4164], ["N", 0.6667, 0.3333, 0.4164], ["N", 0.8333, 0.6667, 0.4164], ["N", 0.8333, 0.1667, 0.4164], ["Ga", 0.0, 0.5, 0.3749], ["Ga", 0.1667, 0.8333, 0.3749], ["Ga", 0.0, 0.0, 0.3749], ["Ga", 0.1667, 0.3333, 0.3749], ["Ga", 0.3333, 0.6667, 0.3749], ["Ga", 0.3333, 0.1667, 0.3749], ["Ga", 0.5, 0.5, 0.3749], ["Ga", 0.6667, 0.8333, 0.3749], ["Ga", 0.5, 0.0, 0.3749], ["Ga", 0.6667, 0.3333, 0.3749], ["Ga", 0.8333, 0.6667, 0.3749], ["Ga", 0.8333, 0.1667, 0.3749], ["N", 0.1667, 0.6667, 0.3613], ["N", 0.3333, 1.0, 0.3613], ["N", 0.1667, 0.1667, 0.3613], ["N", 0.3333, 0.5, 0.3613], ["N", 0.5, 0.8333, 0.3613], ["N", 0.5, 0.3333, 0.3613], ["N", 0.6667, 0.6667, 0.3613], ["N", 0.8333, 1.0, 0.3613], ["N", 0.6667, 0.1667, 0.3613], ["N", 0.8333, 0.5, 0.3613], ["N", 0.0, 0.8333, 0.3613], ["N", 1.0, 0.3333, 0.3613], ["H", 0.3333, 1.0, 0.3397], ["H", 0.1667, 0.1667, 0.3397], ["H", 0.3333, 0.5, 0.3397], ["H", 0.5, 0.8333, 0.3397], ["H", 0.6667, 0.6667, 0.3397], ["H", 0.6667, 0.1667, 0.3397], ["H", 0.8333, 0.5, 0.3397], ["H", 0.0, 0.8333, 0.3397], ["H", 1.0, 0.3333, 0.3397], ["Ga", 0.9945, 0.4946, 0.0005], ["Ga", 0.1595, 0.8302, 0.9991], ["Ga", 0.9942, 0.0012, 0.9993], ["Ga", 0.1657, 0.3319, 0.9977], ["Ga", 0.3258, 0.6587, 0.9994], ["Ga", 0.3287, 0.1631, 0.0007], ["Ga", 0.4938, 0.4939, 0.0018], ["Ga", 0.661, 0.8277, 0.0016], ["Ga", 0.4913, 0.994, 0.0022], ["Ga", 0.6625, 0.3262, 0.999], ["Ga", 0.8287, 0.661, 0.0023], ["Ga", 0.8258, 0.161, 0.9997], ["N", 0.1614, 0.6637, 0.0133], ["N", 0.3245, 0.9932, 0.0142], ["N", 0.1604, 0.1657, 0.0136], ["N", 0.3276, 0.4944, 0.014], ["N", 0.4925, 0.8257, 0.0132], ["N", 0.499, 0.3297, 0.0137], ["N", 0.6622, 0.662, 0.0149], ["N", 0.827, 0.9961, 0.0139], ["N", 0.6612, 0.1608, 0.0144], ["N", 0.8279, 0.4933, 0.014], ["N", 0.9941, 0.8335, 0.0131], ["N", 0.9964, 0.3277, 0.0121], ["Ga", 0.1663, 0.6668, 0.0547], ["Ga", 0.3316, 0.999, 0.0552], ["Ga", 0.1658, 0.1671, 0.0547], ["Ga", 0.332, 0.4989, 0.0551], ["Ga", 0.4988, 0.8319, 0.055], ["Ga", 0.5005, 0.3327, 0.055], ["Ga", 0.6662, 0.6661, 0.0557], ["Ga", 0.8332, 0.9999, 0.0551], ["Ga", 0.6666, 0.1665, 0.0552], ["Ga", 0.8324, 0.4984, 0.0552], ["Ga", 1.0, 0.8343, 0.0548], ["Ga", 0.0002, 0.3323, 0.0543], ["N", 0.0, 0.5, 0.0687], ["N", 0.1667, 0.8333, 0.0687], ["N", 0.0, 0.0, 0.0687], ["N", 0.1667, 0.3333, 0.0687], ["N", 0.3333, 0.6667, 0.0687], ["N", 0.3333, 0.1667, 0.0687], ["N", 0.5, 0.5, 0.0687], ["N", 0.6667, 0.8333, 0.0687], ["N", 0.5, 0.0, 0.0687], ["N", 0.6667, 0.3333, 0.0687], ["N", 0.8333, 0.6667, 0.0687], ["N", 0.8333, 0.1667, 0.0687], ["Ga", 0.0, 0.5, 0.1102], ["Ga", 0.1667, 0.8333, 0.1102], ["Ga", 0.0, 0.0, 0.1102], ["Ga", 0.1667, 0.3333, 0.1102], ["Ga", 0.3333, 0.6667, 0.1102], ["Ga", 0.3333, 0.1667, 0.1102], ["Ga", 0.5, 0.5, 0.1102], ["Ga", 0.6667, 0.8333, 0.1102], ["Ga", 0.5, 0.0, 0.1102], ["Ga", 0.6667, 0.3333, 0.1102], ["Ga", 0.8333, 0.6667, 0.1102], ["Ga", 0.8333, 0.1667, 0.1102], ["N", 0.1667, 0.6667, 0.1238], ["N", 0.3333, 1.0, 0.1238], ["N", 0.1667, 0.1667, 0.1238], ["N", 0.3333, 0.5, 0.1238], ["N", 0.5, 0.8333, 0.1238], ["N", 0.5, 0.3333, 0.1238], ["N", 0.6667, 0.6667, 0.1238], ["N", 0.8333, 1.0, 0.1238], ["N", 0.6667, 0.1667, 0.1238], ["N", 0.8333, 0.5, 0.1238], ["N", 0.0, 0.8333, 0.1238], ["N", 1.0, 0.3333, 0.1238], ["Ga", 0.1667, 0.6667, 0.1653], ["Ga", 0.3333, 1.0, 0.1653], ["Ga", 0.1667, 0.1667, 0.1653], ["Ga", 0.3333, 0.5, 0.1653], ["Ga", 0.5, 0.8333, 0.1653], ["Ga", 0.5, 0.3333, 0.1653], ["Ga", 0.6667, 0.6667, 0.1653], ["Ga", 0.8333, 1.0, 0.1653], ["Ga", 0.6667, 0.1667, 0.1653], ["Ga", 0.8333, 0.5, 0.1653], ["Ga", 0.0, 0.8333, 0.1653], ["Ga", 1.0, 0.3333, 0.1653], ["N", 0.0, 0.5, 0.1789], ["N", 0.1667, 0.8333, 0.1789], ["N", 0.0, 0.0, 0.1789], ["N", 0.1667, 0.3333, 0.1789], ["N", 0.3333, 0.6667, 0.1789], ["N", 0.3333, 0.1667, 0.1789], ["N", 0.5, 0.5, 0.1789], ["N", 0.6667, 0.8333, 0.1789], ["N", 0.5, 0.0, 0.1789], ["N", 0.6667, 0.3333, 0.1789], ["N", 0.8333, 0.6667, 0.1789], ["N", 0.8333, 0.1667, 0.1789], ["Ga", 0.0, 0.5, 0.2204], ["Ga", 0.1667, 0.8333, 0.2204], ["Ga", 0.0, 0.0, 0.2204], ["Ga", 0.1667, 0.3333, 0.2204], ["Ga", 0.3333, 0.6667, 0.2204], ["Ga", 0.3333, 0.1667, 0.2204], ["Ga", 0.5, 0.5, 0.2204], ["Ga", 0.6667, 0.8333, 0.2204], ["Ga", 0.5, 0.0, 0.2204], ["Ga", 0.6667, 0.3333, 0.2204], ["Ga", 0.8333, 0.6667, 0.2204], ["Ga", 0.8333, 0.1667, 0.2204], ["N", 0.1667, 0.6667, 0.234], ["N", 0.3333, 1.0, 0.234], ["N", 0.1667, 0.1667, 0.234], ["N", 0.3333, 0.5, 0.234], ["N", 0.5, 0.8333, 0.234], ["N", 0.5, 0.3333, 0.234], ["N", 0.6667, 0.6667, 0.234], ["N", 0.8333, 1.0, 0.234], ["N", 0.6667, 0.1667, 0.234], ["N", 0.8333, 0.5, 0.234], ["N", 0.0, 0.8333, 0.234], ["N", 1.0, 0.3333, 0.234], ["H", 0.3333, 1.0, 0.2556], ["H", 0.1667, 0.1667, 0.2556], ["H", 0.3333, 0.5, 0.2556], ["H", 0.5, 0.8333, 0.2556], ["H", 0.6667, 0.6667, 0.2556], ["H", 0.6667, 0.1667, 0.2556], ["H", 0.8333, 0.5, 0.2556], ["H", 0.0, 0.8333, 0.2556], ["H", 1.0, 0.3333, 0.2556], ["Ga", 0.8106, 0.7071, 0.8903], ["Ta", 0.2755, 0.6192, 0.7515], ["O", 0.6348, 0.772, 0.8698], ["O", 0.4121, 0.7479, 0.6736], ["Ga", 0.3892, 0.7551, 0.814], ["Ta", 0.7755, 0.5544, 0.7658], ["O", 0.315, 0.1619, 0.9634], ["O", 0.1573, 0.9403, 0.78], ["O", 0.9206, 0.0842, 0.9022], ["Ta", 0.5327, 0.3423, 0.826], ["O", 0.6736, 0.3194, 0.8426], ["Ta", 0.214, 0.4996, 0.9299], ["O", 0.3479, 0.899, 0.8162], ["O", 0.9794, 0.8605, 0.8759], ["O", 0.9836, 0.032, 0.6311], ["O", 0.0453, 0.0182, 0.7338], ["O", 0.7725, 0.4004, 0.7377], ["O", 0.5739, 0.9915, 0.8585], ["Ta", 0.9331, 0.769, 0.8353], ["O", 0.4798, 0.4467, 0.85], ["Ga", 0.9289, 0.3816, 0.7281], ["O", 0.0228, 0.3459, 0.7985], ["O", 0.6612, 0.2849, 0.9609], ["O", 0.6172, 0.5816, 0.9056], ["O", 0.4693, 0.4836, 0.635], ["O", 0.6652, 0.6265, 0.6867], ["O", 0.8476, 0.1168, 0.8434], ["O", 0.8392, 0.6813, 0.6352], ["O", 0.9106, 0.722, 0.7445], ["Ta", 0.6666, 0.6474, 0.9436], ["O", 0.6973, 0.8705, 0.6311], ["O", 0.312, 0.7491, 0.7212], ["O", 0.2007, 0.8149, 0.6371], ["O", 0.9885, 0.1582, 0.6819], ["Ga", 0.5101, 0.3646, 0.6536], ["O", 0.6401, 0.467, 0.7975], ["O", 0.7816, 0.6296, 0.8538], ["O", 0.78, 0.239, 0.8851], ["O", 0.8872, 0.6193, 0.9108], ["Ta", 0.8431, 0.6873, 0.674], ["O", 0.5085, 0.5214, 0.963], ["O", 0.6639, 0.9594, 0.6796], ["Ta", 0.641, 0.9127, 0.7723], ["O", 0.011, 0.081, 0.7895], ["O", 0.6786, 0.8154, 0.9623], ["Ta", 0.954, 0.2662, 0.873], ["O", 0.4787, 0.9909, 0.963], ["O", 0.2026, 0.1303, 0.9095], ["O", 0.7862, 0.8824, 0.7624], ["O", 0.5904, 0.8484, 0.8125], ["Ta", 0.2819, 0.0205, 0.8126], ["Ga", 0.6994, 0.9281, 0.8447], ["Ga", 0.6614, 0.3649, 0.7052], ["O", 0.1649, 0.5759, 0.6696], ["O", 0.9877, 0.0406, 0.9602], ["Ga", 0.4693, 0.0905, 0.6603], ["O", 0.2963, 0.616, 0.9616], ["O", 0.5021, 0.3569, 0.6933], ["O", 0.3603, 0.4825, 0.6881], ["O", 0.1507, 0.6256, 0.9175], ["Ta", 0.0314, 0.5101, 0.8123], ["O", 0.3463, 0.5086, 0.7428], ["O", 0.6559, 0.9891, 0.9198], ["Ta", 0.8147, 0.9913, 0.9343], ["O", 0.5597, 0.7404, 0.7223], ["O", 0.4366, 0.7686, 0.7733], ["Ta", 0.4776, 0.5972, 0.8707], ["O", 0.7886, 0.126, 0.9607], ["O", 0.9418, 0.2244, 0.7409], ["O", 0.6272, 0.526, 0.7424], ["O", 0.5911, 0.9889, 0.7396], ["O", 0.8217, 0.1752, 0.6374], ["O", 0.5263, 0.1432, 0.9068], ["Ta", 0.5167, 0.8658, 0.7081], ["Ga", 0.0647, 0.0492, 0.8853], ["O", 0.1775, 0.3366, 0.9568], ["Ta", 0.014, 0.64, 0.9384], ["Ga", 0.5118, 0.5443, 0.714], ["Ta", 0.6128, 0.1212, 0.9403], ["O", 0.07, 0.3595, 0.9052], ["O", 0.4006, 0.6779, 0.6265], ["Ga", 0.0005, 0.1342, 0.7179], ["O", 0.1206, 0.9781, 0.8331], ["O", 0.0841, 0.5196, 0.7435], ["Ga", 0.9301, 0.1874, 0.7796], ["O", 0.8028, 0.492, 0.6801], ["O", 0.0088, 0.4226, 0.8496], ["O", 0.3863, 0.1778, 0.6394], ["O", 0.4223, 0.1423, 0.8478], ["O", 0.8722, 0.7319, 0.795], ["O", 0.3618, 0.5502, 0.9042], ["O", 0.9515, 0.4655, 0.6324], ["Ta", 0.8575, 0.011, 0.6588], ["O", 0.9766, 0.4872, 0.9614], ["O", 0.0429, 0.7464, 0.6868], ["Ta", 0.3039, 0.532, 0.6561], ["Ta", 0.5864, 0.1541, 0.8687], ["O", 0.373, 0.9492, 0.6861], ["Ga", 0.5357, 0.8514, 0.6454], ["Ta", 0.9761, 0.894, 0.7647], ["O", 0.3782, 0.641, 0.8454], ["Ta", 0.2108, 0.7654, 0.6743], ["O", 0.8494, 0.8947, 0.8324], ["O", 0.7426, 0.0915, 0.7866], ["O", 0.3961, 0.2103, 0.7993], ["O", 0.5086, 0.9942, 0.6325], ["O", 0.2141, 0.6165, 0.7956], ["O", 0.8785, 0.8793, 0.6796], ["Ga", 0.1764, 0.1646, 0.9449], ["O", 0.8927, 0.4958, 0.7875], ["O", 0.6636, 0.3526, 0.6347], ["O", 0.9129, 0.3425, 0.6906], ["O", 0.0908, 0.1897, 0.8587], ["Ga", 0.9934, 0.0775, 0.8284], ["O", 0.1831, 0.3798, 0.6338], ["O", 0.633, 0.2119, 0.6802], ["O", 0.8058, 0.8219, 0.9205], ["Ta", 0.8216, 0.3374, 0.6573], ["O", 0.8086, 0.6322, 0.9627], ["O", 0.1113, 0.7986, 0.961], ["O", 0.0413, 0.6788, 0.8305]]}, "structure_after_r2scan": {"lattice_angstrom": [[9.567, 5.524, 0.0], [-9.567, 5.524, 0.0], [0.0, 0.0, 47.133]], "sites_fractional": [["Ga", 0.0008, 0.5005, 0.5951], ["Ga", 0.1732, 0.8327, 0.5982], ["Ga", 0.0058, 0.0069, 0.594], ["Ga", 0.1721, 0.3396, 0.5968], ["Ga", 0.3406, 0.6701, 0.5911], ["Ga", 0.3431, 0.1689, 0.5979], ["Ga", 0.4996, 0.5044, 0.5958], ["Ga", 0.6775, 0.8407, 0.5922], ["Ga", 0.5061, 0.0041, 0.593], ["Ga", 0.6712, 0.3409, 0.5947], ["Ga", 0.8362, 0.6703, 0.5969], ["Ga", 0.8372, 0.1708, 0.5964], ["N", 0.169, 0.6677, 0.5822], ["N", 0.3349, 0.0005, 0.5827], ["N", 0.1782, 0.1738, 0.5834], ["N", 0.3361, 0.5006, 0.5801], ["N", 0.5086, 0.8402, 0.5796], ["N", 0.5026, 0.3375, 0.5823], ["N", 0.6698, 0.6683, 0.5821], ["N", 0.8409, 0.0094, 0.58], ["N", 0.6726, 0.1739, 0.5817], ["N", 0.8371, 0.5069, 0.5814], ["N", 0.0068, 0.8365, 0.5837], ["N", 0.0039, 0.3348, 0.5822], ["Ga", 0.166, 0.6669, 0.5404], ["Ga", 0.3326, 0.0001, 0.5408], ["Ga", 0.1694, 0.1688, 0.5412], ["Ga", 0.3335, 0.4988, 0.5396], ["Ga", 0.5015, 0.8347, 0.539], ["Ga", 0.4998, 0.3336, 0.5407], ["Ga", 0.6669, 0.6659, 0.5404], ["Ga", 0.8345, 0.0022, 0.5395], ["Ga", 0.6684, 0.1681, 0.5403], ["Ga", 0.8336, 0.5012, 0.5403], ["Ga", 0.001, 0.8332, 0.5412], ["Ga", 0.0006, 0.3331, 0.5407], ["N", 0.0, 0.5, 0.5266], ["N", 0.1667, 0.8333, 0.5266], ["N", 0.0, 0.0, 0.5266], ["N", 0.1667, 0.3333, 0.5266], ["N", 0.3333, 0.6667, 0.5266], ["N", 0.3333, 0.1667, 0.5266], ["N", 0.5, 0.5, 0.5266], ["N", 0.6667, 0.8333, 0.5266], ["N", 0.5, 0.0, 0.5266], ["N", 0.6667, 0.3333, 0.5266], ["N", 0.8333, 0.6667, 0.5266], ["N", 0.8333, 0.1667, 0.5266], ["Ga", 0.0, 0.5, 0.4851], ["Ga", 0.1667, 0.8333, 0.4851], ["Ga", 0.0, 0.0, 0.4851], ["Ga", 0.1667, 0.3333, 0.4851], ["Ga", 0.3333, 0.6667, 0.4851], ["Ga", 0.3333, 0.1667, 0.4851], ["Ga", 0.5, 0.5, 0.4851], ["Ga", 0.6667, 0.8333, 0.4851], ["Ga", 0.5, 0.0, 0.4851], ["Ga", 0.6667, 0.3333, 0.4851], ["Ga", 0.8333, 0.6667, 0.4851], ["Ga", 0.8333, 0.1667, 0.4851], ["N", 0.1667, 0.6667, 0.4715], ["N", 0.3333, 1.0, 0.4715], ["N", 0.1667, 0.1667, 0.4715], ["N", 0.3333, 0.5, 0.4715], ["N", 0.5, 0.8333, 0.4715], ["N", 0.5, 0.3333, 0.4715], ["N", 0.6667, 0.6667, 0.4715], ["N", 0.8333, 1.0, 0.4715], ["N", 0.6667, 0.1667, 0.4715], ["N", 0.8333, 0.5, 0.4715], ["N", 0.0, 0.8333, 0.4715], ["N", 1.0, 0.3333, 0.4715], ["Ga", 0.1667, 0.6667, 0.43], ["Ga", 0.3333, 1.0, 0.43], ["Ga", 0.1667, 0.1667, 0.43], ["Ga", 0.3333, 0.5, 0.43], ["Ga", 0.5, 0.8333, 0.43], ["Ga", 0.5, 0.3333, 0.43], ["Ga", 0.6667, 0.6667, 0.43], ["Ga", 0.8333, 1.0, 0.43], ["Ga", 0.6667, 0.1667, 0.43], ["Ga", 0.8333, 0.5, 0.43], ["Ga", 0.0, 0.8333, 0.43], ["Ga", 1.0, 0.3333, 0.43], ["N", 0.0, 0.5, 0.4164], ["N", 0.1667, 0.8333, 0.4164], ["N", 0.0, 0.0, 0.4164], ["N", 0.1667, 0.3333, 0.4164], ["N", 0.3333, 0.6667, 0.4164], ["N", 0.3333, 0.1667, 0.4164], ["N", 0.5, 0.5, 0.4164], ["N", 0.6667, 0.8333, 0.4164], ["N", 0.5, 0.0, 0.4164], ["N", 0.6667, 0.3333, 0.4164], ["N", 0.8333, 0.6667, 0.4164], ["N", 0.8333, 0.1667, 0.4164], ["Ga", 0.0, 0.5, 0.3749], ["Ga", 0.1667, 0.8333, 0.3749], ["Ga", 0.0, 0.0, 0.3749], ["Ga", 0.1667, 0.3333, 0.3749], ["Ga", 0.3333, 0.6667, 0.3749], ["Ga", 0.3333, 0.1667, 0.3749], ["Ga", 0.5, 0.5, 0.3749], ["Ga", 0.6667, 0.8333, 0.3749], ["Ga", 0.5, 0.0, 0.3749], ["Ga", 0.6667, 0.3333, 0.3749], ["Ga", 0.8333, 0.6667, 0.3749], ["Ga", 0.8333, 0.1667, 0.3749], ["N", 0.1667, 0.6667, 0.3613], ["N", 0.3333, 1.0, 0.3613], ["N", 0.1667, 0.1667, 0.3613], ["N", 0.3333, 0.5, 0.3613], ["N", 0.5, 0.8333, 0.3613], ["N", 0.5, 0.3333, 0.3613], ["N", 0.6667, 0.6667, 0.3613], ["N", 0.8333, 1.0, 0.3613], ["N", 0.6667, 0.1667, 0.3613], ["N", 0.8333, 0.5, 0.3613], ["N", 0.0, 0.8333, 0.3613], ["N", 1.0, 0.3333, 0.3613], ["H", 0.3333, 1.0, 0.3397], ["H", 0.1667, 0.1667, 0.3397], ["H", 0.3333, 0.5, 0.3397], ["H", 0.5, 0.8333, 0.3397], ["H", 0.6667, 0.6667, 0.3397], ["H", 0.6667, 0.1667, 0.3397], ["H", 0.8333, 0.5, 0.3397], ["H", 0.0, 0.8333, 0.3397], ["H", 1.0, 0.3333, 0.3397], ["Ga", 0.9952, 0.4956, 0.0003], ["Ga", 0.1603, 0.8312, 0.9991], ["Ga", 0.9953, 0.0026, 0.9992], ["Ga", 0.1661, 0.3329, 0.9974], ["Ga", 0.3267, 0.6598, 0.9991], ["Ga", 0.3292, 0.1642, 0.0004], ["Ga", 0.4949, 0.495, 0.0014], ["Ga", 0.6623, 0.8286, 0.0015], ["Ga", 0.492, 0.9949, 0.002], ["Ga", 0.663, 0.3267, 0.9988], ["Ga", 0.8295, 0.6618, 0.0021], ["Ga", 0.8262, 0.1618, 0.9995], ["N", 0.1622, 0.6646, 0.0132], ["N", 0.3254, 0.9946, 0.014], ["N", 0.1612, 0.167, 0.0135], ["N", 0.3286, 0.4954, 0.0137], ["N", 0.4937, 0.8267, 0.0131], ["N", 0.4998, 0.3307, 0.0135], ["N", 0.6633, 0.663, 0.0147], ["N", 0.8279, 0.9972, 0.0137], ["N", 0.6618, 0.1615, 0.0143], ["N", 0.8285, 0.4939, 0.0138], ["N", 0.9949, 0.8344, 0.013], ["N", 0.9969, 0.3286, 0.012], ["Ga", 0.1664, 0.6669, 0.0546], ["Ga", 0.3317, 0.9992, 0.0551], ["Ga", 0.1658, 0.1673, 0.0546], ["Ga", 0.3321, 0.4989, 0.0549], ["Ga", 0.4988, 0.832, 0.0549], ["Ga", 0.5006, 0.3329, 0.0548], ["Ga", 0.6663, 0.6662, 0.0556], ["Ga", 0.8333, 0.0001, 0.055], ["Ga", 0.6666, 0.1666, 0.0552], ["Ga", 0.8324, 0.4984, 0.0551], ["Ga", 0.9999, 0.8345, 0.0547], ["Ga", 0.0002, 0.3324, 0.0542], ["N", 0.0, 0.5, 0.0687], ["N", 0.1667, 0.8333, 0.0687], ["N", 0.0, 0.0, 0.0687], ["N", 0.1667, 0.3333, 0.0687], ["N", 0.3333, 0.6667, 0.0687], ["N", 0.3333, 0.1667, 0.0687], ["N", 0.5, 0.5, 0.0687], ["N", 0.6667, 0.8333, 0.0687], ["N", 0.5, 0.0, 0.0687], ["N", 0.6667, 0.3333, 0.0687], ["N", 0.8333, 0.6667, 0.0687], ["N", 0.8333, 0.1667, 0.0687], ["Ga", 0.0, 0.5, 0.1102], ["Ga", 0.1667, 0.8333, 0.1102], ["Ga", 0.0, 0.0, 0.1102], ["Ga", 0.1667, 0.3333, 0.1102], ["Ga", 0.3333, 0.6667, 0.1102], ["Ga", 0.3333, 0.1667, 0.1102], ["Ga", 0.5, 0.5, 0.1102], ["Ga", 0.6667, 0.8333, 0.1102], ["Ga", 0.5, 0.0, 0.1102], ["Ga", 0.6667, 0.3333, 0.1102], ["Ga", 0.8333, 0.6667, 0.1102], ["Ga", 0.8333, 0.1667, 0.1102], ["N", 0.1667, 0.6667, 0.1238], ["N", 0.3333, 1.0, 0.1238], ["N", 0.1667, 0.1667, 0.1238], ["N", 0.3333, 0.5, 0.1238], ["N", 0.5, 0.8333, 0.1238], ["N", 0.5, 0.3333, 0.1238], ["N", 0.6667, 0.6667, 0.1238], ["N", 0.8333, 1.0, 0.1238], ["N", 0.6667, 0.1667, 0.1238], ["N", 0.8333, 0.5, 0.1238], ["N", 0.0, 0.8333, 0.1238], ["N", 1.0, 0.3333, 0.1238], ["Ga", 0.1667, 0.6667, 0.1653], ["Ga", 0.3333, 1.0, 0.1653], ["Ga", 0.1667, 0.1667, 0.1653], ["Ga", 0.3333, 0.5, 0.1653], ["Ga", 0.5, 0.8333, 0.1653], ["Ga", 0.5, 0.3333, 0.1653], ["Ga", 0.6667, 0.6667, 0.1653], ["Ga", 0.8333, 1.0, 0.1653], ["Ga", 0.6667, 0.1667, 0.1653], ["Ga", 0.8333, 0.5, 0.1653], ["Ga", 0.0, 0.8333, 0.1653], ["Ga", 1.0, 0.3333, 0.1653], ["N", 0.0, 0.5, 0.1789], ["N", 0.1667, 0.8333, 0.1789], ["N", 0.0, 0.0, 0.1789], ["N", 0.1667, 0.3333, 0.1789], ["N", 0.3333, 0.6667, 0.1789], ["N", 0.3333, 0.1667, 0.1789], ["N", 0.5, 0.5, 0.1789], ["N", 0.6667, 0.8333, 0.1789], ["N", 0.5, 0.0, 0.1789], ["N", 0.6667, 0.3333, 0.1789], ["N", 0.8333, 0.6667, 0.1789], ["N", 0.8333, 0.1667, 0.1789], ["Ga", 0.0, 0.5, 0.2204], ["Ga", 0.1667, 0.8333, 0.2204], ["Ga", 0.0, 0.0, 0.2204], ["Ga", 0.1667, 0.3333, 0.2204], ["Ga", 0.3333, 0.6667, 0.2204], ["Ga", 0.3333, 0.1667, 0.2204], ["Ga", 0.5, 0.5, 0.2204], ["Ga", 0.6667, 0.8333, 0.2204], ["Ga", 0.5, 0.0, 0.2204], ["Ga", 0.6667, 0.3333, 0.2204], ["Ga", 0.8333, 0.6667, 0.2204], ["Ga", 0.8333, 0.1667, 0.2204], ["N", 0.1667, 0.6667, 0.234], ["N", 0.3333, 1.0, 0.234], ["N", 0.1667, 0.1667, 0.234], ["N", 0.3333, 0.5, 0.234], ["N", 0.5, 0.8333, 0.234], ["N", 0.5, 0.3333, 0.234], ["N", 0.6667, 0.6667, 0.234], ["N", 0.8333, 1.0, 0.234], ["N", 0.6667, 0.1667, 0.234], ["N", 0.8333, 0.5, 0.234], ["N", 0.0, 0.8333, 0.234], ["N", 1.0, 0.3333, 0.234], ["H", 0.3333, 1.0, 0.2556], ["H", 0.1667, 0.1667, 0.2556], ["H", 0.3333, 0.5, 0.2556], ["H", 0.5, 0.8333, 0.2556], ["H", 0.6667, 0.6667, 0.2556], ["H", 0.6667, 0.1667, 0.2556], ["H", 0.8333, 0.5, 0.2556], ["H", 0.0, 0.8333, 0.2556], ["H", 1.0, 0.3333, 0.2556], ["Ga", 0.8118, 0.7095, 0.8898], ["Ta", 0.2724, 0.6369, 0.7508], ["O", 0.6355, 0.778, 0.868], ["O", 0.4617, 0.7322, 0.6763], ["Ga", 0.3878, 0.7624, 0.8133], ["Ta", 0.7736, 0.558, 0.7662], ["O", 0.3162, 0.1641, 0.9631], ["O", 0.1537, 0.9405, 0.7796], ["O", 0.9222, 0.0882, 0.9018], ["Ta", 0.5297, 0.3436, 0.8264], ["O", 0.6724, 0.3234, 0.8435], ["Ta", 0.2153, 0.5038, 0.9295], ["O", 0.3444, 0.9028, 0.8166], ["O", 0.9768, 0.8645, 0.875], ["O", 0.989, 0.0371, 0.6311], ["O", 0.0467, 0.0224, 0.733], ["O", 0.7678, 0.4027, 0.737], ["O", 0.5762, 0.9955, 0.8555], ["Ta", 0.9324, 0.7727, 0.8343], ["O", 0.4787, 0.4538, 0.8492], ["Ga", 0.928, 0.3888, 0.7287], ["O", 0.0182, 0.3478, 0.7973], ["O", 0.6612, 0.286, 0.9606], ["O", 0.6202, 0.5882, 0.9049], ["O", 0.4792, 0.4904, 0.6356], ["O", 0.6637, 0.628, 0.6903], ["O", 0.8503, 0.1201, 0.8417], ["O", 0.8316, 0.6793, 0.6361], ["O", 0.9077, 0.7236, 0.7434], ["Ta", 0.6702, 0.6503, 0.9432], ["O", 0.7037, 0.8752, 0.6308], ["O", 0.3115, 0.7573, 0.7175], ["O", 0.1977, 0.8161, 0.6374], ["O", 0.9923, 0.163, 0.6819], ["Ga", 0.5141, 0.3625, 0.6526], ["O", 0.64, 0.4656, 0.7979], ["O", 0.7847, 0.633, 0.8533], ["O", 0.7804, 0.237, 0.884], ["O", 0.8918, 0.6244, 0.9102], ["Ta", 0.8369, 0.6861, 0.6752], ["O", 0.5137, 0.5229, 0.9626], ["O", 0.6747, 0.9731, 0.6794], ["Ta", 0.6341, 0.9102, 0.7687], ["O", 0.0134, 0.0863, 0.7886], ["O", 0.6811, 0.8169, 0.9621], ["Ta", 0.9559, 0.2681, 0.8723], ["O", 0.4785, 0.9907, 0.9628], ["O", 0.2025, 0.1316, 0.9092], ["O", 0.7902, 0.8886, 0.762], ["O", 0.5868, 0.8428, 0.8092], ["Ta", 0.2791, 0.0237, 0.8119], ["Ga", 0.6988, 0.9302, 0.8416], ["Ga", 0.6571, 0.3581, 0.7045], ["O", 0.1879, 0.5904, 0.67], ["O", 0.9893, 0.0426, 0.9601], ["Ga", 0.4833, 0.0987, 0.6588], ["O", 0.3004, 0.6194, 0.9612], ["O", 0.494, 0.3267, 0.6903], ["O", 0.3684, 0.4772, 0.6911], ["O", 0.1528, 0.6302, 0.9175], ["Ta", 0.0305, 0.512, 0.8118], ["O", 0.3478, 0.5288, 0.7443], ["O", 0.6569, 0.9897, 0.9197], ["Ta", 0.8167, 0.9937, 0.934], ["O", 0.567, 0.7679, 0.7285], ["O", 0.4231, 0.7969, 0.7716], ["Ta", 0.4773, 0.6047, 0.8698], ["O", 0.7893, 0.1278, 0.9605], ["O", 0.9466, 0.2341, 0.7408], ["O", 0.6209, 0.5329, 0.7442], ["O", 0.5936, 0.006, 0.7371], ["O", 0.83, 0.1818, 0.6368], ["O", 0.5263, 0.1404, 0.9064], ["Ta", 0.5211, 0.8834, 0.7064], ["Ga", 0.0647, 0.0519, 0.885], ["O", 0.1775, 0.3387, 0.9565], ["Ta", 0.0149, 0.643, 0.9385], ["Ga", 0.5156, 0.5745, 0.7184], ["Ta", 0.6126, 0.1213, 0.9403], ["O", 0.0723, 0.3642, 0.9043], ["O", 0.3956, 0.684, 0.6279], ["Ga", 0.0061, 0.1435, 0.7181], ["O", 0.1192, 0.9824, 0.8329], ["O", 0.0821, 0.5364, 0.7424], ["Ga", 0.9254, 0.1863, 0.7794], ["O", 0.7963, 0.4901, 0.6795], ["O", 0.0094, 0.4253, 0.849], ["O", 0.3912, 0.1761, 0.6376], ["O", 0.4221, 0.1452, 0.8476], ["O", 0.867, 0.7303, 0.7939], ["O", 0.3635, 0.5573, 0.9038], ["O", 0.9599, 0.4741, 0.6329], ["Ta", 0.8625, 0.0162, 0.6588], ["O", 0.9793, 0.4891, 0.961], ["O", 0.038, 0.7439, 0.6871], ["Ta", 0.3235, 0.5336, 0.6581], ["Ta", 0.5861, 0.1543, 0.8681], ["O", 0.3875, 0.9446, 0.6829], ["Ga", 0.541, 0.8495, 0.6458], ["Ta", 0.9735, 0.8962, 0.7635], ["O", 0.3771, 0.6484, 0.8447], ["Ta", 0.2059, 0.7657, 0.6749], ["O", 0.8486, 0.8967, 0.8299], ["O", 0.7373, 0.0876, 0.784], ["O", 0.3934, 0.2128, 0.7991], ["O", 0.5154, 0.9931, 0.6321], ["O", 0.214, 0.6185, 0.795], ["O", 0.8782, 0.8804, 0.6793], ["Ga", 0.178, 0.168, 0.9446], ["O", 0.8918, 0.4977, 0.7865], ["O", 0.6677, 0.3488, 0.6341], ["O", 0.9258, 0.3582, 0.6907], ["O", 0.0909, 0.1923, 0.8583], ["Ga", 0.9954, 0.0802, 0.8276], ["O", 0.1966, 0.3857, 0.6348], ["O", 0.6462, 0.208, 0.6798], ["O", 0.8093, 0.826, 0.9201], ["Ta", 0.8301, 0.342, 0.6576], ["O", 0.814, 0.6367, 0.9623], ["O", 0.1147, 0.8011, 0.9608], ["O", 0.0403, 0.6829, 0.8287]]}, "definitions": "The barrier for holes is the channel's valence edge less the insulator's, and that for electrons is the insulator's conduction edge less the channel's. By our own rule, the glass's valence edge passes over one filled level for every 20 anions, which in oxides usually puts it 0.2 to 0.7 eV under the highest, and with nitrogen can put it further. Its conduction edge passes over up to as many empty levels that are spread over fewer than ten atoms.", "run_times": ["r²SCAN and HSE06 on the channel's crystal (4 atoms): 11 s on 16 vCPUs (Intel Xeon).", "melt, quench and vibrations of the glass with PET-MAD, 6 runs (105 atoms): 2,636 to 2,889 s each on 4 vCPUs (AMD EPYC).", "r²SCAN relaxation of the glass in the DFT code, 6 runs (105 atoms): 192 to 932 s each on 16 vCPUs (AMD EPYC, Intel Xeon).", "levels of the glass in the DFT code, once with HSE06 and twice with dielectric-dependent PBE0, 6 runs (105 atoms): 303 to 545 s each on 16 vCPUs (AMD EPYC, Intel Xeon).", "melt and quench of the insulator on the channel with PET-MAD, 10 runs (289 atoms): 1,461 to 2,188 s each on 16 vCPUs (AMD EPYC).", "r²SCAN relaxation of the stack in the DFT code, 10 runs (379 atoms): 429 to 656 s each on 16 vCPUs (AMD EPYC, Intel Xeon)."]}